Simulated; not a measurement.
{"formula": "BaSc2As2", "space_group": "I4/mmm", "property": "relaxed structure and formation energy", "method": {"name": "r²SCAN+rVV10", "program": "dft"}, "notes": ["A learned potential took the relaxation's first steps, and DFT finished it. No distortion of lower symmetry was looked for, except any that an order of spins or orbitals brings, so the crystal may be unstable against one.", "The hull is built from a list of measured and predicted phases of these elements, in the same method. Most of those were relaxed by a learned potential and then loosely by DFT, which in a few left the potential's cell as it was.", "In our tests the cohesive energies of 22 transition metals missed by 0.4 eV per atom on average, and a compound carries its elements' errors in proportion.", "The states at the Fermi level are averaged over about 0.1 eV.", "Our list of phases has no other structure of this formula, so none was compared.", "r²SCAN+rVV10 can give a metal moments that are too large, or that the real one lacks, and can choose the wrong order."], "values": {"formation_energy_eV_per_atom": -1.279, "energy_above_hull_meV_per_atom": 70, "cohesive_energy_eV_per_atom": 4.63, "band_gap_eV": 0.0, "states_at_fermi_level_per_eV_per_atom": 0.38, "unenhanced_sommerfeld_coefficient_mJ_per_K2_per_mol_of_atoms": 0.89, "density_g_per_cm3": 4.69, "volume_Å3_per_atom": 26.69, "magnetic_order": "antiferromagnetic", "kind_of_order_is_decided_in_this_method": true, "net_moment_μB_per_formula_unit": 0.0, "dimensions_of_bonding": 3, "is_polar": false, "nearest_neighbours_Å": {"Sc–As": 2.72, "Ba–As": 3.62}, "neighbours": {"Ba": "8 As at 3.62 Å [BaAs₈ cube]", "Sc": "4 As at 2.72 Å and 4 Sc at 3.12 Å [ScAs₄ tetrahedron]", "As": "4 Sc at 2.72 Å and 4 Ba at 3.62 Å"}, "lowest_mixture_of_other_formulas": [{"formula": "Sc3As2", "space_group": "Pnma", "share_of_atoms": 0.652, "formation_energy_eV_per_atom": -1.343, "structure_is_from": "the Materials Project"}, {"formula": "Ba20As13", "space_group": "Fdd2", "share_of_atoms": 0.287, "formation_energy_eV_per_atom": -1.345, "structure_is_from": "the Materials Project"}, {"formula": "Ba3ScAs3", "space_group": "P2_1/c", "share_of_atoms": 0.061, "formation_energy_eV_per_atom": -1.434, "structure_is_from": "Alexandria"}], "energy_above_that_mixture_meV_per_atom": 70}, "structure": {"cell": {"a": 4.41, "c": 13.724}, "sites": [["Ba", "2a", 0, 0, 0], ["Sc", "4d", 0, 0.5, 0.25], ["As", "4e", 0, 0, 0.3659]], "relaxed_in": "r²SCAN+rVV10", "before_relaxation": {"source": "a calculated one from the Alexandria database", "space_group": "I4/mmm", "cell": {"a": 4.455, "c": 13.712}, "sites": [["Ba", "2a", 0, 0, 0], ["Sc", "4d", 0, 0.5, 0.25], ["As", "4e", 0, 0, 0.3657]]}}, "notes_on_the_results": {"notes": ["Through its 8 As, Ba shares faces with 4 Ba, edges with 4 Ba and 8 Sc, and corners with 16 Sc. Through its 4 As, Sc shares edges with 4 Ba and 4 Sc, and corners with 8 Ba and 4 Sc (Sc–As–Sc 108°).", "The formation energy is relative to bcc Ba, hcp Sc (ferromagnetic in r²SCAN+rVV10, unlike the real metal; the moments lower that metal by about 40 meV per Sc atom) and grey As."], "on_the_method": {"known_error": "On compounds with a large volume per atom in our tests, it missed measured formation enthalpies by 0.06 eV per atom and volumes by 1.7% on average. Its competing phases and elements may have used any of our builds. Put on one zero, their energies agreed within 0.13 meV per atom in nine of ten, but about one magnetic run in fifty ended in another state."}}, "run_times": {"relaxation_and_ground_state": ["The learned potential PET-MAD, first guess at the structure, which DFT may not use (5 atoms): 10 s on 4 vCPUs (AMD EPYC).", "r²SCAN+rVV10 single point, 7 runs (5 atoms): from 7 s (64 k-points, spin-polarised) to 18 s (784 k-points, spin-polarised) on 4 vCPUs (AMD EPYC), summing to 86 s.", "r²SCAN+rVV10 single point, 8 runs (spin-polarised): from 6 s (10 atoms, 196 k-points, light settings) to 16 s (10 atoms, 288 k-points, light settings) on 16 vCPUs, summing to 86 s.", "r²SCAN+rVV10 relaxation (5 atoms, 288 k-points, spin-polarised, 4 steps): 11 s on 16 vCPUs (AMD EPYC).", "r²SCAN+rVV10 single point (5 atoms, 400 k-points, spin-polarised, light settings): 48 s on 4 vCPUs (AMD EPYC).", "r²SCAN+rVV10 single point with band energies (10 atoms, 392 k-points, bands at 103 k-points, spin-polarised): 26 s on 16 vCPUs (AMD EPYC).", "Together these used 42 vCPU-minutes."]}}